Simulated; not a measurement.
{"formula": "ZnNi9O10", "space_group": "P-1", "property": "surface energy and band edges", "of": {"face": "(1 1 0)", "terminations": ["Ni5O5, with ZnNi4O5 at 2.10 Å beneath it as cut", "ZnNi4O5, with Ni5O5 at 2.10 Å beneath it as cut"]}, "method": {"name": "r²SCAN+U (U = 2.4 eV on Ni) on a slab, with HSE06 for the band edges that are marked so", "program": "dft", "known_error": "Magnets with a gap are untested, and on ten faces of other crystals ionisation energies were on average 0.8 eV too low in r²SCAN and 0.4 eV off in HSE06, and up to 1.7 and 1.1 too low. No slab in those tests had a U."}, "notes": ["The slab was started in the crystal's magnetic order, and no other was tried at the face.", "The band edges are the crystal's own, and leave out the face's states in the gap, which either side may hold.", "The moments are sizes, for each element's outermost atoms, however deep those lie. Each is within a sphere whose radius is about 0.4 of its atom's shortest bond, so a change in that bond at the face changes the value by that alone.", "The cut breaks 20.5 Ni–O (2.08 to 2.10 Å) and 2.3 Zn–O (2.11 Å) bonds per nm², for the two new faces together.", "The slab's two sides differ, so its energy and stress are their means, and any pair of numbers is in the order of the terminations.", "With a U, the d or f electrons at a face may have several states, and no other was sought.", "The slab is bare and stoichiometric. A learned potential (PET-OMat) chose its cut and starting positions, from which r²SCAN+U relaxed it, with its middle held. A reconstruction may have been missed.", "The remaining notes are on the crystal's structure and ground state.", "In our tests on oxides of divalent Mn or Ni, the gap in r²SCAN with a U was mostly too narrow, by up to 1.8 eV.", "r²SCAN+U can choose the wrong magnetic order, or give one to a crystal that really has none."], "structure": {"cell": {"a": 5.135, "b": 5.924, "c": 6.625, "alpha": 77.18, "beta": 75.09, "gamma": 73.28}, "sites": [["Zn", "1a", 0, 0, 0], ["Ni", "1c", 0, 0.5, 0], ["Ni", "2i", 0.2005, 0.3002, 0.5996], ["Ni", "2i", 0.2005, 0.7995, 0.6001], ["Ni", "2i", 0.3989, 0.6, 0.2005], ["Ni", "2i", 0.3997, 0.1002, 0.2005], ["O", "1f", 0.5, 0, 0.5], ["O", "1h", 0.5, 0.5, 0.5], ["O", "2i", 0.0997, 0.4003, 0.2999], ["O", "2i", 0.1004, 0.8993, 0.3023], ["O", "2i", 0.3017, 0.6982, 0.8987], ["O", "2i", 0.3025, 0.2012, 0.8994]], "relaxed_in": "r²SCAN+U (U = 2.4 eV on Ni)", "starting_structure": "a calculated one from the Materials Project", "slab": {"atoms": 200, "thickness_A": 21.0, "surface_cell": {"a": 6.62, "b": 13.26, "gamma": 89.9}}}, "values": {"mean_surface_energy_J_per_m2": 1.1, "ionisation_energy_eV": [5.16, 5.13], "electron_affinity_eV": [2.04, 2.0], "ionisation_energy_hse06_eV": [5.73, 5.68], "electron_affinity_hse06_eV": [1.55, 1.5], "empty_surface_states_below_conduction_bottom_eV": 0.4, "mean_tensile_surface_stress_averaged_over_directions_N_per_m": 3.6, "outer_atoms_move_out_from_slab_middle_A": [{"O": -0.01, "Ni": -0.04}, {"Ni": -0.04, "O": -0.01, "Zn": -0.01}], "moment_within_spheres_of_topmost_atoms_μB": [{"Ni": 1.65}, {"Ni": 1.65}], "their_moment_within_spheres_in_the_crystal_μB": [{"Ni": 1.66}, {"Ni": 1.67}]}, "ground_state": {"method": "r²SCAN+U", "program": "dft", "energy_above_hull_meV_per_atom": 13, "magnetic_order": "antiferromagnetic"}, "run_times": {"this_property": ["The learned potential PET-OMat, first guess at the structure, which DFT may not use (40 atoms): 9 s on 4 vCPUs (Intel Xeon).", "The learned potential PET-OMat, screening and relaxations of candidate slabs, 6 runs: from 11 s (at most 96 atoms) to 4.5 min (at most 170 atoms, 13 faces) on 16 vCPUs (AMD EPYC), summing to 9.8 min.", "r²SCAN+U single point, 13 runs (spin-polarised): from 21 s (40 atoms, 100 k-points) to 14 min (200 atoms, 8 k-points, cell with vacuum) on 16 vCPUs, summing to 59 min.", "r²SCAN+U relaxation in a fixed cell, 6 runs (spin-polarised, cell with vacuum): from 2.2 min (120 atoms, 6 k-points, 5 steps) to 17 min (200 atoms, 8 k-points, 5 steps) on 16 vCPUs (Intel Xeon), summing to 48 min.", "r²SCAN+U single point with band energies, 5 runs (spin-polarised): from 11 s (40 atoms, 24 k-points, bands at 1 k-point) to 37 min (200 atoms, 10 k-points, bands at 22 k-points, cell with vacuum) on 16 vCPUs, summing to 73 min.", "HSE06 single point with band energies (40 atoms, 18 k-points, bands at 5 k-points, spin-polarised): 83 s on 32 vCPUs (AMD EPYC).", "HSE06 single point (120 atoms, 2 k-points, spin-polarised, cell with vacuum): 10 min on 16 vCPUs (Intel Xeon).", "HSE06 single point, 2 runs (120 atoms, spin-polarised, cell with vacuum): 17 min (3 k-points) and 33 min (6 k-points) on 32 vCPUs (Intel Xeon).", "Together these used 81 vCPU-hours.", "These runs were for 3 cuts of its faces together."]}}